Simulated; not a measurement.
{"property": "core-level binding energies and their shifts (XPS)", "surface": "bare GaAs(110)", "species": "Cl2 (chlorine), adsorbed whole. 1 of its Cl is bonded to 1 Ga of the surface.", "structure_from": "r²SCAN+rVV10 in our DFT code relaxed it, after a search with a learned potential. It's the lowest structure found in which the adsorbate stays whole, but the search also met a lower product of a reaction. In that functional it lies at -0.70 eV from the clean slab and the free adsorbate.", "series": ["Core levels after adsorption of chlorinating gases on bare GaAs(110), changing the gas", "Core levels after adsorption of Cl2 on the bare (110) faces of zinc-blende semiconductors, changing the compound"], "slab": "The slab was cut from the bulk crystal, with 5 atomic layers and a bare, relaxed back. The lowest 2 are held. Here its cell has 30 Ga, 30 As and 2 Cl in all, on 1.35 nm², which makes 0.74 of the added species per nm².", "definition": "A binding energy is the energy that takes one electron out of that atom's core shell, with the other electrons relaxed and the nuclei held, as in the main line of an X-ray photoelectron spectrum (XPS). It counts from the clean face's vacuum level, with the substrate's own lines held where they are on the clean face, as spectra are aligned in practice. A measured spectrum counts from the sample's Fermi level, and so lies several eV lower, so it's the distances between the lines here, the substrate's included, that compare with one. A shift is this line less the other, so that a positive one is a higher binding energy. Its initial-state part is the change in the depth of the shell's Kohn–Sham level without a hole, and its final-state part is the rest, which is negative where the hole is better screened. Satellites, multiplets and vibrations are left out.", "method": "Plane-wave PAW DFT in VASP 6.6.1, in r²SCAN, HSE06 and PBEsol, all on that one structure, with a cutoff of 450 eV, real-space projectors, Gaussian smearing of 0.05 eV, a shifted 2×2 mesh, and the Coulomb kernel cut off across the vacuum. The PAW files are Ga_d, As_GW and Cl_GW. Each energy is the difference of two self-consistent total energies, with and without the hole (ΔSCF). The hole is spherical and has no spin, and the rest of the core is frozen. The runs have no spin. The electron leaves the slab. Our own classical correction turns the thin slab, with a hole in every cell, into a thick solid with one hole. It treats the hole as a charge in a layered dielectric (after Komsa and Pasquarello, Phys. Rev. Lett. 110, 095505, 2013), whose permittivity is the slab's own answer to a field in r²SCAN. With a hole the bands' fillings are held, with few or no empty bands, so VASP's warnings of too few bands and of their order are expected. The energy is minimised until a step gains under 3 meV, or for at most 16 steps (twice, if those still gain over 30), in PBEsol from the ground state's orbitals, and then in each other functional from the last one's. That aims at the state which grows out of the ground state, though where the hole pulls an empty level down, electrons can drift into it. HSE06 took one point of that mesh, plus r²SCAN's change from there to the whole mesh. Charges are Bader's, from critic2, and count the hole's own. They're only a rough guide to a shift, since a hole makes its atom's basin swell, and the border between two atoms of one element moves easily. So a species' gain of Bader electrons overstates what the hole draws from the slab, most of all where its atom is bonded to the surface. A bond here is a distance within about 0.4 Å of the sum of two covalent radii.", "scale": "The calculation gives only differences, so each functional is made to match one measured line of each element, which no shift depends on: Cl 2p3/2 at 207.39 eV in HCl gas (as given by Beach, 1985); Ga 2p3/2 at 1116.4 eV from the Fermi level in gallium (as given by the X-Ray Data Booklet), with HSE06 made to match r²SCAN on GaMe3 gas instead; As 3d5/2 at 41.7 eV from the Fermi level in arsenic (as given by the X-Ray Data Booklet), with HSE06 made to match r²SCAN on AsH3 gas instead. ", "known_errors": "Our lab check was on bare and ended faces of Si, Ge, diamond and SiC, small organic molecules on Si and Ge, and bare III–V faces. r²SCAN missed 31 measured shifts between two lines of one element in one sample by 0.12 eV on average, or 25% of their mean size (HSE06 by 0.12 eV and PBEsol by 0.14 eV), and by 0.6 at most, and had the right sign in 24 of the 25 of 0.2 eV or more. It missed 6 distances between lines of unlike elements by 0.17 eV on average, or 0.06% (HSE06 by 0.16 eV and PBEsol by 0.24 eV), and by 0.3 at most. In a change of those from one species or surface to another it missed by 0.23 eV, or 25% of the changes' mean size. That met our own marks. It had no case like this one, with such a species on this sort of substrate, so these values' errors may be larger. The scale of Ga and As is set in a metallic crystal, and carries over to other materials less well. On such scales r²SCAN's binding energies of gases were off from measurements by -0.1 to +0.1 eV for Sn, -1.2 to -0.3 eV for Ti, -1.1 to -0.3 eV for Cr, +0.3 to +0.4 eV for Fe and +0.2 to +0.9 eV for Co (at most 0.3%), and no other element was tested. A distance between such a line and another element's has that error too, and shifts between like compounds should be surer. On the molecules by which we chose the PAW files, r²SCAN's shifts differed on average from those of all-electron PySCF, whose whole core relaxes, by 0.09 eV for Cl (3%; 7 molecules; 0.03 eV in the final-state part alone), 0.04 eV for Ga (2%; 4 molecules; 0.29 eV in the final-state part alone) and 0.07 eV for As (3%; 3 molecules; 0.03 eV in the final-state part alone). In tests on a few insulators and semiconductors, a line moved by 0.03 eV on average and 0.16 at most with the holes twice as far apart, at the same coverage (21 holes, in PBEsol); by 0.03 eV on average and 0.10 at most with a thicker slab (9 holes, in PBEsol); by 0.01 eV on average and 0.08 at most with a finer k-mesh (15 holes, in PBEsol); by 0.03 eV on average and 0.13 at most with a cutoff of 600 eV and exact projectors (9 holes, in r²SCAN). Between our thin slabs of one compound, the distance of the substrate's own lines from each other varies by up to about 0.4 eV (0.7 in SrTiO₃). No shift of a surface species from a free molecule was checked against measurements, and such a one also has the error of the face's vacuum level. The lines are for this coverage, and include the field of the species in the other cells. In three PBEsol tests outside metals, a quarter of the coverage moved a line by 0.14 to 0.37 eV, or 14 to 27% of the species' change to the vacuum level. A line also depends on its structure: bonds 0.02 Å shorter moved one molecule's Hf 4f by 0.22 eV.", "substrate": {"about": "Its own lines are of a hole on one atom near the clean slab's middle, which is only 4 Å under its outermost atoms, moved by their initial-state shifts to the mean of that element's atoms there.", "binding_energy_eV": {"Ga 2p3/2": {"r²SCAN": 1121.82, "HSE06": 1121.84, "PBEsol": 1121.66}, "As 3d5/2": {"r²SCAN": 45.7, "HSE06": 45.74, "PBEsol": 45.76}}, "electronic_permittivity_in_the_slab's_middle_in_r²SCAN": 12.0, "change_of_the_vacuum_level_from_the_clean_face's_in_r²SCAN_eV": 0.5}, "lines": [{"line": "Cl 2p3/2", "atom": "Cl1", "which_is": "Cl in Cl2, bonded to Cl, and to Ga of the surface", "atoms_like_it_with_itself": 1, "bond_lengths_ang": {"Cl": [2.28], "surface Ga": [2.35]}, "height_over_the_clean_face's_outermost_heavy_atom_ang": 1.3, "doubt": "Its energy was slow to settle, probably as electrons drifted into a level that the hole pulls down. So every functional's value may include some or all of that transfer, and a measured line may be split, or lie higher. ", "binding_energy_eV": {"r²SCAN": 203.85, "HSE06": 204.02, "PBEsol": 203.83}, "shifts": [{"from": "free Cl2's Cl bonded to Cl", "eV": {"r²SCAN": -4.07, "HSE06": -3.87, "PBEsol": -4.08}, "initial-state_part_in_r²SCAN_eV": -0.13, "final-state_part_in_r²SCAN_eV": -3.94}], "in_r²SCAN": {"bader_charge_without_and_with_the_hole_e": [-0.24, 0.09], "species'_gain_of_bader_electrons_with_the_hole": 0.66, "correction_for_the_hole's_images_already_included_eV": 2.04}}, {"line": "Cl 2p3/2", "atom": "Cl2", "which_is": "Cl in Cl2, bonded to Cl", "atoms_like_it_with_itself": 1, "bond_lengths_ang": {"Cl": [2.28]}, "height_over_the_clean_face's_outermost_heavy_atom_ang": 2.6, "doubt": "Its energy was slow to settle, probably as electrons drifted into a level that the hole pulls down. So every functional's value may include some or all of that transfer, and a measured line may be split, or lie higher. ", "binding_energy_eV": {"r²SCAN": 201.54, "HSE06": 201.54, "PBEsol": 201.62}, "shifts": [{"from": "free Cl2's Cl bonded to Cl", "eV": {"r²SCAN": -6.38, "HSE06": -6.35, "PBEsol": -6.29}, "initial-state_part_in_r²SCAN_eV": -2.15, "final-state_part_in_r²SCAN_eV": -4.23}], "in_r²SCAN": {"bader_charge_without_and_with_the_hole_e": [-0.27, 0.1], "species'_gain_of_bader_electrons_with_the_hole": 0.74, "correction_for_the_hole's_images_already_included_eV": 2.16}}, {"line": "Ga 2p3/2", "atom": "Ga3", "which_is": "surface Ga bonded to 3 As, and to Cl of the species", "atoms_like_it_with_itself": 1, "bond_lengths_ang": {"As": [2.41, 2.42, 2.57], "species Cl": [2.35]}, "height_over_the_clean_face's_outermost_heavy_atom_ang": -0.6, "binding_energy_eV": {"r²SCAN": 1122.09, "HSE06": 1122.14, "PBEsol": 1121.9}, "shifts": [{"from": "the substrate's own line", "eV": {"r²SCAN": 0.27, "HSE06": 0.31, "PBEsol": 0.25}, "initial-state_part_in_r²SCAN_eV": 0.1, "final-state_part_in_r²SCAN_eV": 0.17}], "in_r²SCAN": {"bader_charge_without_and_with_the_hole_e": [0.78, 0.72], "correction_for_the_hole's_images_already_included_eV": 2.07}}], "agreement_of_the_functionals": {"shifts_whose_sign_they_agree_on": 3, "shifts_whose_sign_they_disagree_on": 0, "their_mean_span": "0.12 eV, or 3% of the shifts' mean size"}, "clean_face's_top_atoms'_binding_energies_in_r²SCAN_eV": ["Ga bonded to 3 As, 0.7 Å deep: 1122.11"], "structure": {"about": "In Å, with z along the outward normal. The atoms with lines are numbered, and the rest of the species and the slab's nearest atoms follow.", "cell_ang": [[11.98, 0.0, 0.0], [0.0, 11.295, 0.0], [0.0, 0.0, 22.0]], "atoms": ["Cl1 0.00 0.00 0.00", "Cl2 -0.96 -1.65 1.25", "Ga3 -1.08 0.85 -1.91", "As -3.02 2.14 -1.31", "As -1.02 -0.91 -3.57", "As 1.04 2.17 -1.30", "Ga -3.05 3.30 -3.49", "Ga 0.91 3.28 -3.57"]}, "run_times": ["the ground state of a slab in VASP, in PBEsol and then r²SCAN, with its answer to a field (62 atoms): 1,104 s on 16 vCPUs (AMD EPYC).", "the ground state of a slab in VASP, in PBEsol and then r²SCAN and then HSE06 (62 atoms): 1,388 s on 16 vCPUs (AMD EPYC).", "a core hole of a slab in VASP, in PBEsol and then r²SCAN, 3 runs (62 atoms): 358 to 560 s each on 16 vCPUs (AMD EPYC, Intel Xeon).", "a core hole of a slab in VASP, in PBEsol and then r²SCAN and then HSE06, 3 runs (62 atoms): 661 to 932 s each on 16 vCPUs (Intel Xeon).", "a core hole of a slab in VASP, in r²SCAN (62 atoms): 548 s on 16 vCPUs (Intel Xeon).", "a core hole of a slab in VASP, in r²SCAN and then HSE06 (62 atoms): 734 s on 16 vCPUs (Intel Xeon)."]}